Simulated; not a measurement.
{"formula": "Ag2SnSe2S", "space_group": "Cmc2_1", "property": "surface energy and band edges", "of": {"face": "(1 1 0)", "termination": "AgSe, with Ag at 1.87 Å beneath it as cut"}, "method": {"name": "r²SCAN+rVV10 on a slab", "program": "dft"}, "notes": ["The cut parts a slightly buckled plane of atoms, and a face that ends in the whole plane can have very different values.", "The cut breaks 12.1 Ag–Se (2.62 to 2.71 Å) bonds per nm², for the two new faces together.", "The slab is bare and stoichiometric. A learned potential (PET-OMat) chose its cut and starting positions, from which r²SCAN+rVV10 relaxed it, with its middle held.", "The values leave out spin–orbit coupling.", "The remaining notes are on the crystal's structure and ground state.", "r²SCAN+rVV10 puts Cu's and Ag's filled d levels too high, so such a compound's gap is typically 0.6 to 1.1 eV too narrow, and can close."], "caution": "Some of these results are doubtful; see the notes after them.", "structure": {"cell": {"a": 12.493, "b": 7.324, "c": 6.826}, "sites": [["Ag", "8b", 0.1465, 0.1598, 0], ["Sn", "4a", 0, 0.3315, 0.4779], ["Se", "8b", 0.1699, 0.178, 0.3801], ["S", "4a", 0, 0.3517, 0.8466]], "relaxed_in": "r²SCAN+rVV10", "starting_structure": "a calculated one from the Alexandria database", "slab": {"atoms": 36, "thickness_A": 19.0, "surface_cell": {"a": 6.83, "b": 7.24, "gamma": 90.0}}}, "values": {"surface_energy_J_per_m2": null, "ionisation_energy_eV": null, "electron_affinity_eV": null}, "ground_state": {"method": "r²SCAN+rVV10", "program": "dft", "energy_above_hull_meV_per_atom": 39, "magnetic_order": "none"}, "notes_on_the_results": {"notes": ["More than 3.5 Å below the face, neighbouring atoms move 0.7 Å against each other as the slab relaxes, so it may no longer be a piece of this crystal. So its figures are unreliable, and none is given as a value."], "on_the_method": {"known_error": "None applies, since it gives no value."}}, "run_times": {"this_property": ["The learned potential PET-OMat, first guess at the structure, which DFT may not use (12 atoms): 9 s on 4 vCPUs (Intel Xeon).", "The learned potential PET-OMat, screening and relaxations of candidate slabs, 3 runs (at most 128 atoms): from 67 s (1 face) to 4.8 min (12 faces) on 16 vCPUs (AMD EPYC), summing to 7.2 min.", "r²SCAN+rVV10 relaxation in a fixed cell (24 atoms, 16 k-points, cell with vacuum, 5 steps): 2.3 min on 16 vCPUs (Intel Xeon).", "r²SCAN+rVV10 relaxation in a fixed cell (36 atoms, 16 k-points, cell with vacuum, 4 steps): 5.4 min on 4 vCPUs (AMD EPYC).", "r²SCAN+rVV10 single point, 3 runs: from 24 s (12 atoms, 120 k-points) to 78 s (36 atoms, 20 k-points, cell with vacuum) on 4 vCPUs, summing to 2.9 min.", "r²SCAN+rVV10 single point with band energies, 2 runs: 43 s (12 atoms, 64 k-points, bands at 1 k-point) and 3.6 min (36 atoms, 20 k-points, bands at 16 k-points, cell with vacuum) on 4 vCPUs (Intel Xeon).", "HSE06 single point with band energies, 2 runs (12 atoms, 60 k-points): 39 s (bands at 1 k-point) and 2.6 min (bands at 5 k-points) on 16 vCPUs.", "HSE06 single point (12 atoms, 60 k-points): 3.2 min on 16 vCPUs (Intel Xeon).", "r²SCAN+rVV10 single point with band energies (12 atoms, 60 k-points, bands at 1 k-point): 21 s on 4 vCPUs (AMD EPYC).", "r²SCAN+rVV10 single point with band energies (36 atoms, 20 k-points, bands at 16 k-points, cell with vacuum): 75 s on 16 vCPUs (AMD EPYC).", "r²SCAN+rVV10 single point, 3 runs: from 37 s (24 atoms, 9 k-points, cell with vacuum) to 53 s (12 atoms, 150 k-points) on 4 vCPUs (AMD EPYC), summing to 2.3 min.", "r²SCAN+rVV10 single point, 4 runs (cell with vacuum): from 25 s (24 atoms, 20 k-points) to 32 s (36 atoms, 20 k-points) on 16 vCPUs (AMD EPYC), summing to 1.8 min.", "HSE06 single point (24 atoms, 9 k-points, cell with vacuum): 83 s on 16 vCPUs (AMD EPYC).", "r²SCAN+rVV10 relaxation in a fixed cell, 4 runs (cell with vacuum): from 54 s (36 atoms, 8 k-points, 8 steps) to 86 s (24 atoms, 16 k-points, 12 steps) on 16 vCPUs (AMD EPYC), summing to 4.6 min.", "Together these used 7.7 vCPU-hours.", "These runs were for 4 cuts of its faces together."]}}